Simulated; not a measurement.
{"formula": "BaYPt2Zn2", "space_group": "P-3m1", "property": "surface energy and work function", "of": {"face": "(1 0 -1 0)", "termination": "PtZn, with BaY at 1.28 Å beneath it as cut"}, "method": {"name": "r²SCAN on a slab", "program": "dft"}, "notes": ["The slab is bare and stoichiometric. A learned potential (PET-OMat) chose its cut and starting positions, from which r²SCAN relaxed it.", "The values leave out spin–orbit coupling."], "caution": "Some of these results are doubtful; see the notes after them.", "structure": {"cell": {"a": 4.441, "c": 8.084}, "sites": [["Ba", "1a", 0, 0, 0], ["Y", "1b", 0, 0, 0.5], ["Pt", "2d", "1/3", "2/3", 0.3047], ["Zn", "2d", "1/3", "2/3", 0.702]], "relaxed_in": "r²SCAN", "starting_structure": "a calculated one from the Alexandria database", "slab": {"atoms": 24, "thickness_A": 15.4, "surface_cell": {"a": 4.44, "b": 8.08, "gamma": 90.0}}}, "values": {"surface_energy_J_per_m2": null, "work_function_eV": null}, "ground_state": {"method": "r²SCAN", "program": "dft", "energy_above_hull_meV_per_atom": 15, "magnetic_order": "none"}, "notes_on_the_results": {"notes": ["More than 3.5 Å below the face, neighbouring atoms move 0.6 Å against each other as the slab relaxes, so it may no longer be a piece of this crystal. So its figures are unreliable, and none is given as a value.", "The cut breaks 11.1 Pt–Zn (2.56 Å), 5.6 Ba–Pt (3.56 Å), 5.6 Ba–Zn (3.52 Å), 5.6 Y–Pt (3.01 Å) and 5.6 Y–Zn (3.04 Å) bonds per nm², for the two new faces together."], "on_the_method": {"known_error": "None applies, since it gives no value."}}, "run_times": {"this_property": ["The learned potential PET-OMat, first guess at the structure, which DFT may not use (6 atoms): 8 s on 4 vCPUs (AMD EPYC).", "The learned potential PET-OMat, screening and relaxations of candidate slabs, 3 runs (at most 112 atoms): from 38 s (1 face) to 2.9 min (12 faces) on 16 vCPUs (AMD EPYC), summing to 4.4 min.", "r²SCAN relaxation in a fixed cell, 4 runs (cell with vacuum): from 56 s (24 atoms, 45 k-points, 6 steps) to 2.7 min (60 atoms, 27 k-points, 6 steps) on 16 vCPUs (Intel Xeon), summing to 6.9 min.", "r²SCAN single point, 6 runs: from 22 s (24 atoms, 91 k-points, cell with vacuum) to 2.9 min (60 atoms, 52 k-points, cell with vacuum) on 16 vCPUs, summing to 7.6 min.", "r²SCAN single point, 2 runs (6 atoms): 2.6 min (1,547 k-points) and 4.1 min (1,482 k-points) on 4 vCPUs (Intel Xeon).", "Together these used 5.5 vCPU-hours.", "These runs were for 4 cuts of its faces together."]}}